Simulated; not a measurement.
{"formula": "AlAs", "space_group": "P6_3mc", "property": "point defect", "of": {"defect": "O on As's site"}, "method": {"name": "DD-RSH-CAM supercell at one k-point, with the atoms held where r²SCAN left them after a search in PBEsol, and corrected for its size", "program": "VASP 6.6.1, with our DFT code for the band gap and the permittivities, and pydefect 0.10.1 for the correction", "known_error": "Seventeen donors' levels were 0.19 eV from measured ones on average, but the six deeper than 0.1 eV were 0.4 off and the worst 1.7."}, "notes": ["Charges from +1 to −3 were calculated, in a supercell of 48 atoms whose images lie 10.4 Å apart. There, at one mean-value k-point, away from Γ, VASP relaxed 20 defect structures with PBEsol, and then, with r²SCAN, the best at each charge that the defect held. A relaxation stops, often at its first step in the second functional, once it is predicted to gain under 4 meV more in the first or 8 meV in the second, and that gain is counted. One that runs out of steps may have up to 50 meV left. The size correction (after Kumagai and Oba) uses a static permittivity of 10.0 to 10.7 by axis.", "VASP then ran DD-RSH-CAM on four of the defect's structures and on the perfect cell, with the atoms held. Those are the states that were stable in r²SCAN or might become so, and the hybrid hasn't tested any other charge. The valence-band top is the perfect cell's highest level, moved by r²SCAN's step from its k-point to the true top, and the gap of 2.5 eV is DD-RSH-CAM's by our DFT code. DD-RSH-CAM's share of exact exchange falls from 100% at short range to 12% at long range, which is the inverse of the crystal's electronic permittivity, and is half way between at 0.4 Å.", "Only the nearest neighbours are listed, so longer bonds may be left out.", "The remaining notes are on the crystal's structure and ground state.", "The gap in r²SCAN is typically 20 to 30% too narrow, by our tests."], "caution": "Some of these results are doubtful; see the notes after them.", "values": {"host_band_gap_eV": 2.54, "stable_charges": [1, 0, -1], "transition_levels": [{"charges": "+1/0", "above_valence_band_eV": 1.45, "below_conduction_band_eV": 1.08}, {"charges": "0/-1", "above_valence_band_eV": 1.51, "below_conduction_band_eV": 1.02}]}, "structure": {"cell": {"a": 4.007, "c": 6.586}, "sites": [["Al", "2b", "1/3", "2/3", 0], ["As", "2b", "1/3", "2/3", 0.3744]], "relaxed_in": "r²SCAN", "starting_structure": "a calculated one from the Alexandria database"}, "ground_state": {"method": "r²SCAN", "program": "our DFT code", "energy_above_hull_meV_per_atom": 6, "magnetic_order": "none"}, "notes_on_the_results": {"notes": ["As the Fermi level rises through the gap, the defect's charge goes from +1 to 0, then −1. (+1/0) lies 1.45 eV above the valence-band top and 1.08 eV below the conduction-band bottom. (0/−1) lies 1.51 eV above the valence-band top and 1.02 eV below the conduction-band bottom.", "Counting from the valence-band top, the study from r²SCAN's energies, in HSE06's gap of 2.4 eV, has (+1/0) at 1.31 eV; (0/−1) at 1.41 eV. That puts (+1/0) 1.09 eV and (0/−1) 0.98 eV below HSE06's conduction-band bottom.", "At a charge of +1, it has 3 Al at 1.93 Å, where As had 4 Al at 2.46 Å (of which 1 Al is now 3.65 Å away), and lies 0.6 Å off the site. At a charge of 0, with one unpaired electron and 52% of the atoms' spin on one Al and one O, it has 3 Al at 1.91 Å, where As had 4 Al at 2.46 Å (of which 1 Al is now 3.27 Å away), and lies 0.7 Å off the site. At a charge of −1, it has 3 Al at 1.86 to 1.96 Å, where As had 4 Al at 2.46 Å (of which 1 Al is now 3.17 Å away), and lies 0.9 Å off the site, and one Al atom has moved 0.9 Å towards the defect's site.", "The charge 0 is stable by only 0.03 eV, which is within this method's error, so it may not be stable at all.", "The remaining notes are on the crystal's structure and ground state.", "The crystal lies 6 meV per atom above another structure of this formula, a measured one (COD 1540257) in space group F-43m."]}, "run_times": {"this_property": ["Our DFT code, r²SCAN DFPT permittivity and Born charges with their ground state (4 atoms, 196 k-points, 600-point k-mesh for the density and further k-points of its own for the field's response): 40 s on 4 vCPUs (AMD EPYC).", "Our DFT code, RPA@r²SCAN dielectric matrix at one q-point with its ground state (4 atoms, 2×2×2 k-mesh, 822 empty bands, 150 eV screening cutoff): 12 s on 4 vCPUs (Intel Xeon).", "Our DFT code, DD-RSH-CAM single point (4 atoms, 144 k-points): 12 s on 16 vCPUs (Intel Xeon).", "Our DFT code, DD-RSH-CAM's screened stand-in single point with band energies (4 atoms, 144 k-points, bands at 1 k-point): 15 s on 16 vCPUs (Intel Xeon).", "Our DFT code, r²SCAN single point (4 atoms, 144 k-points): 5 s on 4 vCPUs (Intel Xeon).", "Our DFT code, HSE06 single point with band energies (4 atoms, 144 k-points, bands at 1 k-point): 11 s on 16 vCPUs (Intel Xeon).", "Our DFT code, r²SCAN single point with band energies (4 atoms, 245 k-points, bands at 4 k-points): 6 s on 4 vCPUs (Intel Xeon).", "Our DFT code, r²SCAN DFPT Γ-point phonons, permittivity and Born charges with their ground state (4 atoms, 196 k-points, 600-point k-mesh for the density and further k-points of its own for the field's response): 38 s on 4 vCPUs (AMD EPYC).", "pydefect, finite-size charge corrections, 23 runs: 2 to 4 s each on 4 vCPUs, summing to 62 s.", "Its runs, timed or not, include those on the perfect crystal, and the semilocal search for the defect's structures."]}}